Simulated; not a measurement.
{"formula": "LiNiInF6", "space_group": "P4_2nm", "property": "magnetic ground state among collinear orders", "method": {"name": "r²SCAN+U (U = 2.4 eV on Ni)", "program": "dft", "known_error": "On oxides and halides with a U in our tests, it told rightly whether a magnet has a net moment or is an antiferromagnet in 158 of 184, missed measured ordered moments by 0.3 μB on average, and gave an order to 10 of 11 that really have none. Its competing phases and elements may have used any of our builds. Put on one zero, their energies agreed within 0.13 meV per atom in nine of ten, but about one magnetic run in fifty ended in another state."}, "notes": ["The moments are spins alone, and a site's is that within a sphere whose radius is about 0.4 of its atom's shortest bond.", "In our tests on five chlorides and bromides, the gap in r²SCAN with a U was up to 1.5 eV too narrow. We have tested no fluoride, whose gap may be several eV too narrow."], "caution": "Some of these results are doubtful; see the notes after them.", "values": {"magnetic_order": "antiferromagnetic", "kind_of_order_is_decided_in_this_method": true, "net_moment_μB_per_formula_unit": 0.0, "site_moments_μB": {"Ni": [1.76, -1.76]}, "list_of_orders": [{"order": "the ground state's order (spins opposed in half of the Ni–Ni pairs at 4.75 Å and half at 5.77 Å)", "energy_meV_per_magnetic_atom": -0.5}, {"order": "parallel spins", "energy_meV_per_magnetic_atom": 0}, {"order": "spins opposed in all of the Ni–Ni pairs at 4.75 Å and half at 5.77 Å", "energy_meV_per_magnetic_atom": 0.0}, {"order": "spins opposed in none of the Ni–Ni pairs at 4.75 Å and half at 5.77 Å", "energy_meV_per_magnetic_atom": 0.1}]}, "structure": {"cell": {"a": 4.749, "c": 9.387}, "sites": [["Li", "2a", 0, 0, 0], ["Ni", "2a", 0, 0, 0.3312], ["In", "2a", 0, 0, 0.6658], ["F", "4c", 0.1908, 0.1908, 0.1667], ["F", "4c", 0.1976, 0.1976, 0.4938], ["F", "4c", 0.2018, 0.2018, 0.8339]], "relaxed_in": "r²SCAN+U (U = 2.4 eV on Ni)", "starting_structure": "a calculated one from the Alexandria database"}, "ground_state": {"method": "r²SCAN+U", "program": "dft", "energy_above_hull_meV_per_atom": 8}, "notes_on_the_results": {"notes": ["By their coarse meshes of k-points, the list's energies can be several meV off.", "The lowest orders that were compared lie within 1 meV per magnetic atom of each other, so in this method the crystal would order only below about 10 K, if at all, unless other pairs of spins couple more strongly.", "Spins are opposed in half of the Ni–Ni pairs at 4.75 Å and in half at 5.77 Å. The spins form (100) layers 2.4 Å apart, two up and two down.", "This is the lowest state found from eight collinear starts. The list's distances and energies, per Ni, are from rougher runs with fewer k-points, on the structure relaxed from parallel spins. With the full k-points, and relaxed only where that promised a gain, this state lies 0.5 meV per Ni below parallel spins. Relaxing this order promised next to no gain, so its structure is the one to which the parallel start relaxed. The list leaves out further states, from +0.2 up."]}}